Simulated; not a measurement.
{"molecule": "Ir(CO)3(NO)", "what": "The cross section and rate for the ionisation of tricarbonyl(nitrosyl)iridium by electrons, with its polarisability, in the gas", "formula": "C3IrNO4", "ligands": {"CO": "carbonyl", "NO": "nitrosyl"}, "about": "Each species is calculated as one molecule in vacuum, in its lowest form found. Molecules are chosen to fill series, and some have never been made.", "series": ["The ions of M(CO)3(NO), in the gas", "The ions of Ir(CO)ₙ(NO), in the gas"], "method": {"structure": "The lowest form found of the neutral, a singlet, from starts that the learned potential OrbMol-v2 proposed. It was relaxed in ωB97X-D3(BJ), in PySCF.", "cross_section": "The binary-encounter-Bethe (BEB) model of Kim and Rudd (Phys. Rev. A 50, 3954), a formula with no fitted constant, on the binding and kinetic energies of Hartree–Fock orbitals from PySCF 2.15.1. Those are in def2-TZVP. The level with the largest share (100%) of the orbital that ωB97X-D3(BJ)'s ion lacks is moved to ωB97M-V's vertical ionisation energy, as is any that lies above that, and the others keep Hartree–Fock's energies, which are often too deep. The rates depend strongly on those levels, so they're rougher than the peak. It's the total over all the ions that a collision gives, but leaves out excitation followed by autoionisation. Orbitals of like energies are listed together. Atoms beyond Ne have that basis uncontracted, and SBKJC core potentials, after Huo and Kim (Chem. Phys. Lett. 319, 576). Ionisation from those cores is left out.", "on_G₀W₀'s_levels": "The same sum, on ωB97X-D3(BJ)'s orbitals in that basis, with their binding energies from PySCF's G₀W₀ (density-fitted, by analytic continuation), and with no level moved. Each estimates a band of the photoelectron spectrum, without spin–orbit coupling, though beyond about 20 eV a real band often breaks up into satellites. Levels that DFT puts deeper than 40 eV only keep DFT's energies, and are marked so. A level's make-up is Löwdin's, in the free atoms' orbitals.", "dipole_and_polarisability": "ωB97M-V without its VV10 term, in PySCF, with all electrons in x2c-TZVPPall and diffuse functions. The polarisability is the electronic part alone, from the dipole in small static fields."}, "checks_against_measurements": ["On 1 measured peak cross section of a transition metal's compound, BEB on Hartree–Fock's levels is off by 0.30 Å² (2.0%), but that is too few to judge. BEB on G₀W₀'s levels is off by 9.7%.", "The rates, and the cross sections away from the peak, aren't checked.", "On 23 measured first photoelectron bands of transition metals' compounds (mostly closed shells), G₀W₀ is off by a mean of 0.25 eV (2.6%) and at most 0.7 eV, which passes the limit of 5% that was set beforehand. Their deeper levels aren't checked.", "On 16 measured polarisabilities (of hydrides, halides, three metallocenes and OsO4), ωB97M-V is off by a mean of 0.31 Å³ (3.6%), which passes the limit of 6% that was set beforehand, as do its trends. It had no case like this one, so this counts as unchecked."], "vertical_ionisation_energy_eV": {"ωB97M-V": 8.84, "PBE0-D3(BJ)": 8.98, "r²SCAN-D4": 9.04, "B2GP-PLYP-D3(BJ)": 9.4}, "Hartree–Fock_orbitals_[binding_eV,kinetic_eV,electrons]": [[9.3, 50.6, 4, "moved to the ionisation energy"], [10.8, 51.4, 2], [12.8, 57.1, 4], [18.0, 53.5, 8], [18.5, 51.8, 8], [19.5, 52.1, 6], [21.0, 67.7, 2], [22.6, 68.3, 4], [23.1, 61.6, 2], [27.3, 68.7, 2], [41.7, 77.8, 6], [43.4, 75.8, 2], [68.5, 60.0, 6], [116.0, 45.8, 2], [310.7, 436.2, 6], [429.9, 602.4, 2], [562.6, 794.4, 8]], "BEB_cross_section_Å²": {"10 eV": 0.304, "12 eV": 0.938, "15 eV": 2.11, "20 eV": 4.13, "30 eV": 8.74, "50 eV": 13.3, "70 eV": 14.9, "100 eV": 15.2, "200 eV": 13.1, "500 eV": 8.17, "1000 eV": 5.09}, "its_peak": {"eV": 92, "Å²": 15.3}, "BEB_rate_coefficient_for_Maxwellian_electrons_m³_per_s": {"kT = 2 eV": {"value": 4.5e-16, "with_the_methods'_highest_and_lowest_ionisation_energies": [3.4e-16, 4.5e-16]}, "kT = 3 eV": {"value": 3e-15, "with_the_methods'_highest_and_lowest_ionisation_energies": [2.5e-15, 3e-15]}, "kT = 5 eV": {"value": 1.7e-14, "with_the_methods'_highest_and_lowest_ionisation_energies": [1.6e-14, 1.7e-14]}, "kT = 10 eV": {"value": 9e-14, "with_the_methods'_highest_and_lowest_ionisation_energies": [8.5e-14, 9e-14]}}, "on_G₀W₀'s_levels": {"G₀W₀_levels_[binding_eV,kinetic_eV,electrons,make-up]": [[8.8, 53.7, 4, "32% Ir 5d, 28% O 2p"], [9.6, 53.1, 2, "49% Ir 5d, 20% O 2p"], [11.0, 58.3, 4, "74% Ir 5d, 23% O 2p"], [16.3, 53.9, 16, "57% O 2p, 27% C 2p"], [16.8, 54.8, 6, "42% O 2p, 23% N 2p"], [17.9, 69.8, 2, "50% O 2p, 20% O 2s"], [19.4, 66.1, 4, "40% O 2p, 26% C 2s"], [19.7, 58.5, 2, "29% C 2s, 29% O 2p"], [22.8, 68.6, 2, "36% N 2s, 21% N 2p"], [35.3, 79.0, 6, "57% O 2s"], [36.3, 77.1, 2, "46% O 2s, 27% N 2s"], [61.3, 60.5, 6, "98% Ir 5p", "DFT's"], [104.5, 46.8, 2, "95% Ir 5s", "DFT's"], [283.9, 435.4, 6, "99% C 1s", "DFT's"], [397.4, 601.5, 2, "100% N 1s", "DFT's"], [525.7, 793.7, 8, "100% O 1s", "DFT's"]], "BEB_cross_section_Å²": {"10 eV": 0.328, "12 eV": 1.2, "15 eV": 2.61, "20 eV": 5.62, "30 eV": 11.1, "50 eV": 16.2, "70 eV": 17.8, "100 eV": 18.0, "200 eV": 15.2, "500 eV": 9.4, "1000 eV": 5.82}, "its_peak": {"eV": 88, "Å²": 18.1}, "BEB_rate_coefficient_for_Maxwellian_electrons_m³_per_s": {"kT = 2 eV": 5.6e-16, "kT = 3 eV": 3.8e-15, "kT = 5 eV": 2.3e-14, "kT = 10 eV": 1.1e-13}, "agreement": "Its first level, at 8.84 eV, is within 1% of ωB97M-V's vertical ionisation energy without its spin–orbit shift. Its peak is 18% above that on Hartree–Fock's levels, and its rate at kT = 3 eV is 27% above theirs."}, "in_ωB97M-V": {"dipole_moment_D": 0.77, "mean_polarisability_Å³": 15.0}, "atoms_in_ωB97X-D3(BJ)_Å": "Ir 0.000 0.000 0.000; C -1.283 0.191 -1.461; O -2.028 0.253 -2.315; C -0.930 1.093 1.325; O -1.465 1.688 2.131; C 1.288 1.339 -0.605; O 2.072 2.083 -0.952; N 0.570 -1.622 0.461; O 0.937 -2.671 0.762", "run_times": ["ωB97X-D3(BJ) relaxations of a neutral species, with its vibrations, and its single points in four functionals and with spin–orbit coupling, and its ions at that structure, its Hartree–Fock orbitals and its dipole in small fields, in PySCF (9 atoms): 1,620 s on 8 vCPUs (AMD EPYC).", "ωB97X-D3(BJ) single points of a neutral and its cation, with the neutral's Hartree–Fock orbitals and G0W0 levels, in PySCF (9 atoms): 92 s on 8 vCPUs (Intel Xeon)."]}